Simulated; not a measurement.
{"formula": "HfRh2Pt", "space_group": "P4/mmm", "property": "orbital make-up of the electronic states", "method": {"name": "r²SCAN, with Löwdin's projections of the states", "program": "our DFT code", "known_error": "In our tests on 61 crystals, our DFT code and VASP agreed within 0.05 eV on a centre and 1 point on a share nine times in ten, but another choice of orbitals often changes a share by 10 to 60% of itself, and typically moves a centre by 0.1 eV, or by 0.3 for an early metal's d and 0.7 for a metal's p."}, "notes": ["Our DFT code projects the states on free atoms' orbitals, made orthogonal by Löwdin's method, and our own script averages over energy, so counts and shares are approximate.", "A shell's centre is the mean energy of the middle 80% of its filled states, over all its element's atoms, and its marks are the means around their 10% and 90% points. Its count includes its share of the bonds, so a formally empty shell has one too.", "Energies are from the Fermi level, and states are counted down to −12 eV, or −17 for Hf 5d. A shell may have gaps between its marks, so its centre is a mean and needn't be a level. Weight in a distant band can pull a mark far out, and the centre too.", "Densities of states are of both spins, and are converged to about 5%, except beside narrow peaks and in dips. Those at the Fermi level are averaged over about 0.1 eV, so beside a steep edge they take in its tail.", "The rest of the states lies in shells that aren't named, such as most elements' outer s, or in no orbital, as between the atoms. Most metals' empty p shells aren't projected on, so their neighbours' counts and shares take in part of that weight.", "These states are calculated without spin–orbit coupling, which would split Hf 5d and Pt 5d."], "values": {"filled_shells": {"Hf 5d": {"electrons_per_atom": 2.9, "centre_eV": -3.16, "lower_mark_eV": -5.6, "upper_mark_eV": -0.7}, "Rh 4d": {"electrons_per_atom": 8.2, "centre_eV": -2.63, "lower_mark_eV": -5.1, "upper_mark_eV": -0.8}, "Pt 5d": {"electrons_per_atom": 8.8, "centre_eV": -3.83, "lower_mark_eV": -5.4, "upper_mark_eV": -1.4}}, "states_at_the_fermi_level_per_eV_per_atom": 0.57, "mean_states_per_eV_per_atom_in_ranges_from_the_fermi_level": {"−1.5 to 0 eV": 1.03, "−0.3 to 0 eV": 0.6, "0 to 0.3 eV": 0.67, "0 to 1.5 eV": 0.33}, "shares_at_the_fermi_level_percent": {"Rh 4d": 60, "Pt 5d": 17, "Hf 5d": 10, "the rest": 13}, "states_at_the_fermi_level_per_eV_per_atom_of_its_element": {"Hf 5d": 0.22, "Rh 4d": 0.68, "Pt 5d": 0.39}}, "structure": {"cell": {"a": 3.971, "c": 3.881}, "sites": [["Hf", "1a", 0, 0, 0], ["Rh", "2e", 0, 0.5, 0.5], ["Pt", "1c", 0.5, 0.5, 0]], "relaxed_in": "r²SCAN", "starting_structure": "a calculated one from the Alexandria database"}, "ground_state": {"method": "r²SCAN", "program": "our DFT code", "energy_above_hull_meV_per_atom": 0, "magnetic_order": "none"}, "notes_on_the_results": {"notes": ["Within 1.5 eV of the Fermi level the density of states, per eV and atom and averaged over about 0.1 eV, is highest (1.70) at the lower end of that range. Within 1.5 eV of the Fermi level it is lowest (0.032) at +1.25 eV."]}, "run_times": {"this_property": ["Our DFT code, r²SCAN single point with density of states (4 atoms, 9×9×9 k-mesh, 17×17×17 k-mesh for the density of states): 34 s on 4 vCPUs (AMD EPYC)."]}}